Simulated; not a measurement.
{"formula": "La4Co3CrO12", "space_group": "P-1", "property": "electric field gradients and quadrupole couplings", "method": {"name": "r²SCAN+U (U = 2.3 eV on Co and 1 eV on Cr)", "program": "dft", "known_error": "In our tests on 74 crystals, none a known magnet or with a U, 83 quadrupole couplings lay typically 10% from the measured ones, but small ones can be far off, and in four salts with nearly degenerate d orbitals Fe's Mössbauer splittings were mostly 1.6 to 3 times too large."}, "notes": ["The gradients are for atoms at rest. Vzz is the tensor's principal value of largest size. A coupling is the size of eQVzz/h, for the isotope's tabulated quadrupole moment Q (Stone, IAEA, INDC(NDS)-0833, 2021). A site's number counts its element's sites in the structure's order.", "The gradients are those of the magnetic state, whose order, uneven filling of the orbitals or slight distortion can give a site a gradient or an asymmetry that the structure's symmetry forbids. Where it makes a site's atoms differ, the largest is given. An NQR line leaves out the hyperfine field of that order, which would split it.", "The remaining notes are on the crystal's structure and ground state.", "In our tests on oxides, the gap in r²SCAN with a U missed measured ones by 0.5 eV on average, and was about as often too wide as too narrow.", "r²SCAN+U can choose the wrong magnetic order, or give one to a crystal that really has none."], "caution": "Some of these results are doubtful; see the notes after them.", "structure": {"cell": {"a": 5.409, "b": 5.462, "c": 7.669, "alpha": 89.95, "beta": 89.92, "gamma": 89.97}, "sites": [["La", "2i", -0.0155, 0.4957, 0.2477], ["La", "2i", 0.5169, -0.0026, 0.7518], ["Co", "1a", 0, 0, 0], ["Co", "1b", 0, 0, 0.5], ["Co", "1e", 0.5, 0.5, 0], ["Cr", "1h", 0.5, 0.5, 0.5], ["O", "2i", 0.0061, 0.9372, 0.2488], ["O", "2i", 0.2226, 0.271, 0.4677], ["O", "2i", 0.2671, 0.7674, 0.9659], ["O", "2i", 0.272, 0.7778, 0.5328], ["O", "2i", 0.2326, 0.267, 0.033], ["O", "2i", 0.5033, 0.5603, 0.2463]], "relaxed_in": "r²SCAN+U (U = 2.3 eV on Co and 1 eV on Cr)", "starting_structure": "a guess, made by putting other elements into another crystal's structure, and relaxing or resizing it with learned potentials"}, "values": {"sites": {"La1": {"Vzz_1e21_V_per_m2": -9.31, "asymmetry": 0.3, "isotope": "139La", "quadrupole_coupling_size_MHz": 46.4, "highest_NQR_line_MHz": 9.85}, "La2": {"Vzz_1e21_V_per_m2": -9.28, "asymmetry": 0.26, "isotope": "139La", "quadrupole_coupling_size_MHz": 46.2, "highest_NQR_line_MHz": 9.84}, "Co1": {"Vzz_1e21_V_per_m2": -2.5, "asymmetry": 0.48, "Vzz_axis": "at 43° to its shortest bond (to O)", "isotope": "59Co", "quadrupole_coupling_size_MHz": 25.4, "highest_NQR_line_MHz": 5.31}, "Co2": {"Vzz_1e21_V_per_m2": -3.1, "asymmetry": 0.98, "isotope": "59Co", "quadrupole_coupling_size_MHz": 31.5, "highest_NQR_line_MHz": 6.05}, "Co3": {"Vzz_1e21_V_per_m2": -3.27, "asymmetry": 0.39, "Vzz_axis": "at 23° to its shortest bond (to O)", "isotope": "59Co", "quadrupole_coupling_size_MHz": 33.2, "highest_NQR_line_MHz": 7.0}, "Cr": {"Vzz_1e21_V_per_m2": 0.43, "asymmetry": 0.34, "isotope": "53Cr", "quadrupole_coupling_size_MHz": 1.54, "highest_NQR_line_MHz": 0.787}, "O1": {"Vzz_1e21_V_per_m2": 9.63, "asymmetry": 0.06, "isotope": "17O", "quadrupole_coupling_size_MHz": 5.96, "highest_NQR_line_MHz": 1.79}, "O2": {"Vzz_1e21_V_per_m2": 7.28, "asymmetry": 0.09, "isotope": "17O", "quadrupole_coupling_size_MHz": 4.51, "highest_NQR_line_MHz": 1.35}, "O3": {"Vzz_1e21_V_per_m2": 9.54, "asymmetry": 0.08, "isotope": "17O", "quadrupole_coupling_size_MHz": 5.9, "highest_NQR_line_MHz": 1.77}, "O4": {"Vzz_1e21_V_per_m2": 7.3, "asymmetry": 0.05, "isotope": "17O", "quadrupole_coupling_size_MHz": 4.52, "highest_NQR_line_MHz": 1.36}, "O5": {"Vzz_1e21_V_per_m2": 9.49, "asymmetry": 0.09, "isotope": "17O", "quadrupole_coupling_size_MHz": 5.88, "highest_NQR_line_MHz": 1.76}, "O6": {"Vzz_1e21_V_per_m2": 7.44, "asymmetry": 0.02, "isotope": "17O", "quadrupole_coupling_size_MHz": 4.61, "highest_NQR_line_MHz": 1.38}}}, "ground_state": {"method": "r²SCAN+U", "program": "dft", "energy_above_hull_meV_per_atom": 0, "magnetic_order": "ferromagnetic"}, "notes_on_the_results": {"notes": ["By Löwdin's projections, Co1's d orbitals hold 7.18 electrons, and dxy + dx²−y² − (dxz + dyz)/2 − dz² is −0.09, with z along the axis of Vzz; Co2's d orbitals hold 7.18 electrons, and dxy + dx²−y² − (dxz + dyz)/2 − dz² is −0.10, with z along the axis of Vzz; Co3's d orbitals hold 7.18 electrons, and dxy + dx²−y² − (dxz + dyz)/2 − dz² is −0.08, with z along the axis of Vzz. These counts move charge from anions to cations, so they compare only between sites with like neighbours, and to about 0.03 electron. A positive imbalance makes Vzz more positive, but uneven p orbitals, which aren't counted, often outweigh it.", "Where the asymmetry is near 1, Vzz's sign and axis say little."]}, "run_times": {"this_property": ["r²SCAN+U single point with electric field gradients (20 atoms, 180 k-points, spin-polarised): 1.7 min on 16 vCPUs (AMD EPYC).", "r²SCAN+U single point (20 atoms, 180 k-points, spin-polarised): 2.0 min on 16 vCPUs (AMD EPYC).", "Together these used 58 vCPU-minutes."]}}